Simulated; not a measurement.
{"formula": "TlNiInBr6", "space_group": "P312", "property": "Bader charges", "method": {"name": "r²SCAN+U+rVV10 (U = 2.4 eV on Ni), with Bader's analysis of the density", "program": "our DFT code", "known_error": "In our tests on over 100 crystals, our DFT code's and VASP's mean charges of an element differed by 0.01 e in the median, and by about 0.3 e at most, in perchlorates, where our DFT code's match a calculation with all the electrons."}, "notes": ["A Bader charge is not an oxidation state: in a salt it's usually smaller, and in an alloy it also counts how the atoms share the space.", "Our own script averages the atoms' charges, and gives any maximum of the density on a bond between two like atoms of a non-metal or metalloid to those atoms.", "The values leave out spin–orbit coupling.", "The remaining notes are on the crystal's structure and ground state.", "In our tests on five chlorides and bromides, the gap in r²SCAN with a U was up to 1.5 eV too narrow.", "r²SCAN+U+rVV10 can choose the wrong magnetic order, or give one to a crystal that really has none."], "structure": {"cell": {"a": 6.767, "c": 7.184}, "sites": [["Tl", "1a", 0, 0, 0], ["Ni", "1d", "1/3", "2/3", 0.5], ["In", "1f", "2/3", "1/3", 0.5], ["Br", "6l", 0.0133, 0.3741, 0.7098]], "relaxed_in": "r²SCAN+U+rVV10 (U = 2.4 eV on Ni)", "starting_structure": "a calculated one from the Alexandria database"}, "values": {"mean_charges_e": {"Tl": 0.73, "Ni": 1.03, "In": 1.53, "Br": -0.55}, "mean_basin_volumes_Å3": {"Tl": 32.9, "Ni": 11.3, "In": 15.2, "Br": 36.4}}, "ground_state": {"method": "r²SCAN+U+rVV10", "program": "our DFT code", "energy_above_hull_meV_per_atom": 41, "magnetic_order": "antiferromagnetic"}, "notes_on_the_results": {"notes": ["The basins leave out 2% of the cell, where the density is under 0.001 electrons per bohr³."]}, "run_times": {"this_property": ["Our DFT code, r²SCAN+U+rVV10 single point with Bader charges (18 atoms, 96 k-points, spin-polarised): 4.0 min on 16 vCPUs (Intel Xeon)."]}}